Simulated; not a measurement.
{"formula": "KCdSb", "space_group": "P4/nmm", "property": "point defect", "of": {"defect": "Cd on K's site"}, "method": {"name": "HSE06 supercell at one k-point, with the atoms held where r²SCAN+rVV10 left them after a search in PBEsol, and corrected for its size", "program": "VASP 6.6.1, with our DFT code for the band gap and the permittivities, and pydefect 0.10.1 for the correction", "known_error": "This sort of defect wasn't checked systematically, but donors' levels deeper than 0.1 eV were 0.3 eV from measured ones on average, and anion vacancies' 0.5 eV; those tests had no host whose gap r²SCAN closes."}, "notes": ["Charges from +1 to −1 were calculated, in a supercell of 48 atoms whose images lie 12.6 Å apart. There, at one mean-value k-point, away from Γ, VASP relaxed twelve defect structures with PBEsol, and then, with r²SCAN+rVV10, the best at each charge that the defect held. A relaxation stops, often at its first step in the second functional, once it is predicted to gain under 4 meV more in the first or 8 meV in the second, and that gain is counted. One that runs out of steps may have up to 50 meV left. The size correction (after Kumagai and Oba) uses a static permittivity of 9.7 to 19.0 by axis, from our DFT code's perturbation theory with r²SCAN. That functional gives this crystal a direct gap of only 0.08 eV, so the permittivity is a rough one, from a coarse k-mesh that avoids the points of high symmetry.", "Only the nearest neighbours are listed, so longer bonds may be left out.", "The remaining notes are on the crystal's structure and ground state.", "A real form can lie above another if it is made at high pressure or temperature. DFT can also misrank two forms, as r²SCAN puts rutile above anatase, and hcp Co above bcc."], "caution": "Some of these results are doubtful; see the notes after them.", "structure": {"origin_choice": 2, "cell": {"a": 4.786, "c": 8.218}, "sites": [["K", "2c", 0.25, 0.25, 0.3431], ["Cd", "2a", 0.75, 0.25, 0], ["Sb", "2c", 0.25, 0.25, 0.7877]], "relaxed_in": "r²SCAN+rVV10", "starting_structure": "a calculated one from the Materials Project"}, "values": {"host_band_gap_eV": 0.37, "stable_charges": [1, 0], "transition_levels": [{"charges": "+1/0", "above_valence_band_eV": 0.35, "below_conduction_band_eV": 0.03}]}, "ground_state": {"method": "r²SCAN+rVV10", "program": "our DFT code", "energy_above_hull_meV_per_atom": 6, "magnetic_order": "none"}, "notes_on_the_results": {"notes": ["VASP then ran HSE06 on three of the defect's structures and on the perfect cell, with the atoms held. Those are the states that were stable in r²SCAN or might become so, and the hybrid hasn't tested any other charge. The valence-band top is the perfect cell's highest level, moved by r²SCAN's step from its k-point to the true top, and the gap of 0.4 eV is HSE06's by our DFT code. Spin–orbit coupling is left out, and may narrow that gap by up to a few tenths of an eV.", "As the Fermi level rises through the gap, the defect's charge goes from +1 to 0. (+1/0) lies 0.35 eV above the valence-band top and 0.03 eV below the conduction-band bottom. No negative state was found to be stable in the gap (though the crossing (0/−1) lies only 0.04 eV inside the conduction band).", "Counting from the valence-band top, the study from r²SCAN+rVV10's energies, in the same gap, has (+1/0) at 0.27 eV; (0/−1) at 0.36 eV.", "At a charge of +1, it has 3 Sb at 3.02 to 3.18 Å, 1 Cd at 3.63 Å and 2 K at 3.68 Å, where K had 5 Sb at 3.55 to 3.65 Å, 4 Cd at 3.70 Å and 4 K at 4.26 Å (of which 2 K are now 4.50 Å away, 3 Cd are now 4.03 to 4.43 Å away and 2 Sb are now 4.18 Å away), and lies 0.9 Å off the site. At a charge of 0, with one unpaired electron and 35% of the atoms' spin on one Cd, it has 5 Sb at 3.44 to 3.63 Å, 4 Cd at 3.69 Å and 4 K at 4.15 to 4.18 Å, where K had 5 Sb at 3.55 to 3.65 Å, 4 Cd at 3.70 Å and 4 K at 4.26 Å.", "In r²SCAN+rVV10 the crystal's bands meet or nearly do, so its step to the valence-band top is rough.", "The remaining notes are on the crystal's structure and ground state.", "The crystal lies 6 meV per atom above another structure of this formula, one built by analogy with a form of NaCdSb, in space group Pnma.", "In r²SCAN+rVV10, a gap as narrow as this crystal's is often half the real one, or less."]}, "run_times": {"this_property": ["Our DFT code, r²SCAN single point, 2 runs (6 atoms): 9 s (75 k-points) and 17 s (486 k-points) on 4 vCPUs.", "Our DFT code, r²SCAN single point with band energies, 4 runs (6 atoms, 256 k-points): from 11 s (bands at 4 k-points) to 20 s (bands at 126 k-points) on 4 vCPUs (AMD EPYC), summing to 58 s.", "Our DFT code, HSE06 single point with band energies, 6 runs (6 atoms, 72 k-points): from 50 s (bands at 3 k-points) to 77 s (bands at 6 k-points) on 16 vCPUs (AMD EPYC), summing to 6.1 min.", "Our DFT code, r²SCAN single point with band energies (6 atoms, 108 k-points, bands at 4 k-points): 6 s on 4 vCPUs (AMD EPYC).", "Our DFT code, r²SCAN DFPT permittivity and Born charges with their ground state (6 atoms, 75 k-points): 4.0 min on 4 vCPUs (AMD EPYC).", "Our DFT code, r²SCAN DFPT Γ-point phonons with their ground state (6 atoms, 75 k-points): 8.1 min on 4 vCPUs (AMD EPYC).", "pydefect, finite-size charge corrections, 12 runs: 2 s each on 4 vCPUs, summing to 24 s.", "Its runs, timed or not, include those on the perfect crystal, and the semilocal search for the defect's structures."]}}